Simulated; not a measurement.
{"material": "amorphous Ta₀.₉Sc₀.₁O₂.₄ on monolayer WS₂", "family": "amorphous insulators on monolayer channels", "design": {"channel": "WS2", "host": "Ta", "guest": "Sc", "share": 0.1, "nitrogen": 0}, "what": "one cell of amorphous Ta₀.₉Sc₀.₁O₂.₄", "formula": "Sc3Ta27O72", "method": "Quenched from the melt with the learned potential PET-MAD, which also gave the vibrations, and relaxed with its cell in r²SCAN (our DFT code). The gap with vibrations is from one snapshot, so its difference from the gap at rest is noisy. A gap is at Γ. It passes over one filled level for every 20 anions, and up to as many empty ones that are spread over fewer than ten atoms. The optical permittivity is from r²SCAN in VASP.", "check_against_measurements": {"summary": "This method failed its check, against 20 barriers for holes by photoemission on MoS₂ and WS₂ of one or more layers. A change of insulator was 1.31 eV off (root mean square), where 0.5 was allowed and predicting no change gives 1.28. The values were 1.0 eV off, and the worst, one each of TiO₂ and ZnO, 2.5 eV. Three changes of channel on silica were 0.95 eV off, against 0.57. Six conduction edges by internal photoemission were from 0.4 eV too low to 1.4 eV too high. These figures are from before hydrogen was tethered to the anions in the melt. The channel's gap, which the barrier for electrons subtracts, is unchecked, as are the density, the permittivity and the bonds.", "properties": {}}, "caveats": ["By our own rule, a cell is partly crystallised if its cations' strongest Bragg peak is over half a perfect crystal's. Glassy ones have 0.15 to 0.4 of it, and some lie between.", "The hybrid's gaps of these glasses can miss those of real films by about 2 eV either way. Silica's is 9.9 eV against a measured 8.9 (Afanas'ev and Stesmans, 2000)."], "quench_ps": 13.8, "partly_crystallised": false, "density_g_cm3": 6.818, "optical_permittivity_zz": 4.109, "gap_ev": {"r2scan": 3.925, "hse06": 4.988, "dielectric_dependent_pbe0": 5.693, "dielectric_dependent_pbe0_with_vibrations": 5.425}, "cations": {"Sc": {"anions_around": 5.667, "median_bond_angstrom": 2.057}, "Ta": {"anions_around": 5.593, "median_bond_angstrom": 1.946}}, "largest_force_left_ev_angstrom": 0.054, "structure_from_learned_potential": {"lattice_angstrom": [[11.47, 0.0, 0.0], [0.0, 11.47, 0.0], [0.0, 0.0, 11.47]], "sites_fractional": [["O", 0.6788, 0.5075, 0.7825], ["O", 0.7286, 0.2938, 0.6729], ["O", 0.4674, 0.7121, 0.2395], ["O", 0.6837, 0.5539, 0.2193], ["Ta", 0.0608, 0.2214, 0.6915], ["O", 0.3983, 0.2964, 0.817], ["O", 0.1588, 0.606, 0.9363], ["O", 0.0871, 0.0441, 0.971], ["O", 0.2183, 0.7676, 0.1296], ["Ta", 0.1833, 0.9898, 0.8533], ["Sc", 0.0001, 0.5322, 0.2844], ["Ta", 0.2785, 0.713, 0.9843], ["O", 0.6661, 0.5097, 0.5448], ["O", 0.5417, 0.04, 0.9917], ["Ta", 0.4272, 0.2812, 0.1822], ["O", 0.5848, 0.7397, 0.6829], ["O", 0.9248, 0.4265, 0.1686], ["Ta", 0.9195, 0.0044, 0.9371], ["O", 0.1783, 0.1362, 0.434], ["O", 0.6108, 0.9733, 0.6878], ["O", 0.0611, 0.3002, 0.0333], ["O", 0.1283, 0.0661, 0.7197], ["O", 0.066, 0.6343, 0.6861], ["O", 0.2461, 0.4861, 0.7584], ["Ta", 0.5813, 0.819, 0.3309], ["O", 0.0029, 0.9041, 0.8213], ["Ta", 0.7131, 0.5281, 0.3819], ["Ta", 0.0883, 0.5276, 0.8075], ["O", 0.4815, 0.2582, 0.0244], ["O", 0.7321, 0.0703, 0.3487], ["O", 0.9528, 0.0205, 0.4231], ["O", 0.2328, 0.2502, 0.6625], ["O", 0.1732, 0.5615, 0.2401], ["O", 0.8835, 0.1534, 0.9858], ["Ta", 0.2921, 0.677, 0.2514], ["Ta", 0.4897, 0.9321, 0.5676], ["O", 0.8078, 0.7204, 0.7899], ["Sc", 0.9558, 0.791, 0.6938], ["Ta", 0.157, 0.2576, 0.1578], ["Ta", 0.8292, 0.7747, 0.1568], ["O", 0.0529, 0.3639, 0.774], ["O", 0.8687, 0.5411, 0.3996], ["Ta", 0.0233, 0.167, 0.3848], ["O", 0.541, 0.9402, 0.2174], ["O", 0.7991, 0.4111, 0.9594], ["Ta", 0.5441, 0.5842, 0.1315], ["Ta", 0.2513, 0.4315, 0.3572], ["Ta", 0.7738, 0.5712, 0.9025], ["Ta", 0.4685, 0.1638, 0.8956], ["O", 0.3571, 0.2898, 0.3471], ["O", 0.2208, 0.8333, 0.8757], ["O", 0.6306, 0.8329, 0.9126], ["O", 0.6531, 0.77, 0.1466], ["O", 0.6332, 0.9146, 0.4695], ["O", 0.7853, 0.9887, 0.828], ["O", 0.3922, 0.8524, 0.6736], ["O", 0.3633, 0.549, 0.346], ["O", 0.3713, 0.6077, 0.0825], ["O", 0.8188, 0.8648, 0.6052], ["O", 0.6397, 0.6786, 0.398], ["O", 0.7629, 0.2499, 0.1454], ["O", 0.3285, 0.0669, 0.871], ["Ta", 0.8031, 0.9551, 0.4543], ["Ta", 0.692, 0.8412, 0.7637], ["O", 0.0575, 0.1402, 0.2222], ["Ta", 0.5474, 0.8939, 0.057], ["O", 0.6047, 0.1675, 0.8072], ["O", 0.8218, 0.6735, 0.0284], ["O", 0.768, 0.0862, 0.5665], ["O", 0.465, 0.5177, 0.6851], ["O", 0.1152, 0.5415, 0.4448], ["O", 0.5002, 0.4325, 0.1695], ["O", 0.2743, 0.3825, 0.1793], ["O", 0.8775, 0.2459, 0.3531], ["O", 0.2844, 0.3963, 0.5184], ["O", 0.9117, 0.1592, 0.753], ["O", 0.2237, 0.7494, 0.3829], ["O", 0.9448, 0.6923, 0.2272], ["O", 0.5508, 0.203, 0.2531], ["O", 0.4076, 0.8353, 0.0217], ["Ta", 0.3437, 0.3792, 0.6845], ["Ta", 0.8857, 0.3176, 0.0574], ["O", 0.2949, 0.1727, 0.1319], ["O", 0.7776, 0.8486, 0.3167], ["O", 0.3925, 0.6752, 0.8566], ["O", 0.1059, 0.3373, 0.3107], ["Ta", 0.4265, 0.6848, 0.704], ["O", 0.4476, 0.8368, 0.4332], ["Ta", 0.7482, 0.1325, 0.7163], ["Ta", 0.1557, 0.6817, 0.52], ["O", 0.6727, 0.3651, 0.3738], ["Sc", 0.3186, 0.2022, 0.4956], ["O", 0.2952, 0.6623, 0.6032], ["O", 0.0113, 0.2467, 0.5446], ["O", 0.0509, 0.8008, 0.5473], ["O", 0.8797, 0.9077, 0.0658], ["Ta", 0.6164, 0.4152, 0.6591], ["O", 0.6164, 0.5817, 0.9888], ["O", 0.4233, 0.0712, 0.5382], ["O", 0.4886, 0.3172, 0.607], ["Ta", 0.7183, 0.2245, 0.2999], ["O", 0.9357, 0.5489, 0.8629]]}, "structure_after_r2scan": {"lattice_angstrom": [[11.332, -0.049, -0.158], [-0.049, 11.486, -0.012], [-0.158, -0.012, 11.551]], "sites_fractional": [["O", 0.6764, 0.5088, 0.7833], ["O", 0.7294, 0.2937, 0.6742], ["O", 0.4687, 0.7103, 0.2376], ["O", 0.6847, 0.5542, 0.2227], ["Ta", 0.0625, 0.2179, 0.69], ["O", 0.403, 0.3006, 0.8179], ["O", 0.1576, 0.6046, 0.9334], ["O", 0.0898, 0.0532, 0.9669], ["O", 0.22, 0.7655, 0.1279], ["Ta", 0.1808, 0.9891, 0.8511], ["Sc", 0.9977, 0.5337, 0.284], ["Ta", 0.2792, 0.7115, 0.9833], ["O", 0.6704, 0.5088, 0.5474], ["O", 0.5455, 0.0395, 0.9906], ["Ta", 0.4256, 0.2799, 0.1819], ["O", 0.5825, 0.7425, 0.6805], ["O", 0.9205, 0.4273, 0.1697], ["Ta", 0.9208, 0.0086, 0.939], ["O", 0.1834, 0.141, 0.4371], ["O", 0.6112, 0.9744, 0.6856], ["O", 0.0538, 0.3008, 0.0359], ["O", 0.1288, 0.0618, 0.7141], ["O", 0.0616, 0.6305, 0.6828], ["O", 0.2461, 0.4894, 0.7573], ["Ta", 0.5831, 0.818, 0.3294], ["O", 0.0031, 0.9068, 0.8237], ["Ta", 0.7137, 0.5284, 0.385], ["Ta", 0.0861, 0.5245, 0.804], ["O", 0.4832, 0.2555, 0.0275], ["O", 0.7316, 0.0718, 0.3535], ["O", 0.9557, 0.0218, 0.4256], ["O", 0.2339, 0.2501, 0.6623], ["O", 0.1733, 0.5598, 0.2399], ["O", 0.8762, 0.154, 0.9873], ["Ta", 0.291, 0.6784, 0.2535], ["Ta", 0.4881, 0.9281, 0.5637], ["O", 0.8079, 0.7205, 0.7921], ["Sc", 0.9564, 0.7909, 0.6941], ["Ta", 0.1526, 0.2554, 0.159], ["Ta", 0.8325, 0.7787, 0.1573], ["O", 0.0539, 0.3602, 0.7722], ["O", 0.8712, 0.5412, 0.4022], ["Ta", 0.0268, 0.167, 0.3854], ["O", 0.5468, 0.9381, 0.2151], ["O", 0.7923, 0.4138, 0.9616], ["Ta", 0.544, 0.5824, 0.13], ["Ta", 0.2537, 0.4319, 0.3572], ["Ta", 0.7741, 0.5748, 0.9041], ["Ta", 0.4706, 0.165, 0.8965], ["O", 0.3619, 0.2939, 0.3488], ["O", 0.2197, 0.8337, 0.877], ["O", 0.6326, 0.8325, 0.9114], ["O", 0.6565, 0.7676, 0.1451], ["O", 0.6342, 0.9121, 0.4697], ["O", 0.7844, 0.9891, 0.829], ["O", 0.388, 0.8516, 0.6677], ["O", 0.3664, 0.5503, 0.347], ["O", 0.371, 0.6047, 0.0791], ["O", 0.8183, 0.867, 0.6111], ["O", 0.6422, 0.6791, 0.4], ["O", 0.7552, 0.25, 0.1461], ["O", 0.3288, 0.0693, 0.8691], ["Ta", 0.8036, 0.957, 0.457], ["Ta", 0.6935, 0.8432, 0.7641], ["O", 0.0565, 0.1364, 0.2235], ["Ta", 0.5521, 0.8938, 0.0547], ["O", 0.6069, 0.1679, 0.8096], ["O", 0.8277, 0.6755, 0.0298], ["O", 0.7713, 0.0865, 0.5685], ["O", 0.4649, 0.5188, 0.6815], ["O", 0.1123, 0.5397, 0.4416], ["O", 0.5006, 0.4306, 0.1679], ["O", 0.2733, 0.3806, 0.1808], ["O", 0.8799, 0.2471, 0.35], ["O", 0.2835, 0.3974, 0.5185], ["O", 0.914, 0.1554, 0.7578], ["O", 0.2186, 0.7465, 0.3816], ["O", 0.9477, 0.697, 0.232], ["O", 0.5471, 0.199, 0.2565], ["O", 0.4094, 0.8343, 0.0212], ["Ta", 0.3427, 0.381, 0.6866], ["Ta", 0.8775, 0.3183, 0.0592], ["O", 0.2924, 0.172, 0.1317], ["O", 0.7802, 0.8518, 0.3176], ["O", 0.3906, 0.6772, 0.854], ["O", 0.1067, 0.3342, 0.3107], ["Ta", 0.4241, 0.6842, 0.7029], ["O", 0.4458, 0.835, 0.4268], ["Ta", 0.7482, 0.132, 0.7169], ["Ta", 0.1489, 0.6806, 0.5173], ["O", 0.6722, 0.3649, 0.375], ["Sc", 0.3299, 0.2076, 0.4969], ["O", 0.2902, 0.661, 0.6008], ["O", 0.0084, 0.2441, 0.5446], ["O", 0.0445, 0.7993, 0.5457], ["O", 0.8828, 0.9112, 0.0667], ["Ta", 0.6173, 0.4152, 0.6592], ["O", 0.617, 0.5811, 0.9902], ["O", 0.4271, 0.0689, 0.5343], ["O", 0.4855, 0.316, 0.6066], ["Ta", 0.7173, 0.2252, 0.3012], ["O", 0.9333, 0.5438, 0.8611]]}, "run_times": ["r²SCAN and HSE06 on the channel in our DFT code, 2 runs (3 to 12 atoms): 22 to 28 s each on 16 vCPUs (AMD EPYC, Intel Xeon).", "melt, quench and vibrations of the glass with PET-MAD, 6 runs (102 atoms): 1,667 to 2,326 s each on 4 vCPUs (AMD EPYC).", "r²SCAN relaxation of the glass in our DFT code, 6 runs (102 atoms): 134 to 610 s each on 16 vCPUs (AMD EPYC, Intel Xeon).", "levels of the glass in our DFT code, once with HSE06 and twice with dielectric-dependent PBE0, 6 runs (102 atoms): 219 to 523 s each on 16 vCPUs (AMD EPYC, Intel Xeon).", "melt and quench of the film with PET-MAD, 16 runs (121 atoms): 1,872 to 2,459 s each on 4 vCPUs (AMD EPYC).", "relaxation of the sheet on the film with PET-MAD and D3, 16 runs (157 atoms): 323 to 616 s each on 4 vCPUs (AMD EPYC).", "r²SCAN+rVV10 relaxation of the stack in our DFT code, 16 runs (157 atoms): 62 to 310 s each on 16 vCPUs (AMD EPYC, Intel Xeon)."]}